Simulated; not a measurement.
{"subject": "Diffusion of one Cr adatom on bare GaN(10-10)", "series": ["Adatoms on bare GaN(10-10), in which the adatom changes", "Cr adatoms on bare faces of compounds and semiconductors, in which the substrate changes"], "substrate": "The cell has Ga₄₈N₄₈ and one adatom, in 10.85 × 10.35 Å at 118°, and is 24.6 Å high. The slab was cut from the bulk crystal, with 4 bilayers and a bare, relaxed back. The lowest 2 are held. Its lattice constants are r²SCAN+rVV10's. The clean slab was relaxed in each semilocal method, also from one random shake, which found nothing lower by over 0.02 eV.", "method": {"r²SCAN+rVV10": "Plane-wave PAW in the DFT code, with a cutoff of 510 eV (the middle of a smooth one), 2 × 2 k-points centred on Γ, Gaussian smearing of 0.01 eV extrapolated to zero, and a dipole correction. Spin is collinear, with a free moment. Each site and saddle is converged to 0.03 eV/Å on DFT's own forces, and each saddle's DFT curvature along its path is negative or nearly zero, unless a doubt says otherwise. Forces had an SCF tolerance of 1e-6 eV an atom, which is looser than the default. Each energy had the default, and the program's search for lower electronic states.", "rev-vdW-DF2": "Converged in the same way in the same cell, with a cutoff of 510 eV. Its points began at r²SCAN+rVV10's, and it had no search of its own for other sites or paths.", "PBEsol": "Converged in the same way in the same cell, with a cutoff of 510 eV. Its points began at r²SCAN+rVV10's, and it had no search of its own for other sites or paths.", "HSE06+D3(BJ)": "Single points on r²SCAN+rVV10's structures, at 510 eV, with the search for lower electronic states. D3 has its published weights, under which its coefficients can jump along a path, so the barriers are HSE06's without it. Only each route's highest saddle was repeated.", "search": "The learned potential PET-OMat-S v1.0.0, corrected to this case's 102 r²SCAN+rVV10 points, proposed the structures. From 18 unlike places it found 2 sites and traced 4 paths between sites. Exchange with the surface's atoms isn't covered. Every energy here is DFT's, but which sites a saddle joins, and the stability of each point in other directions, rest on that corrected potential. Further rounds let routes stop at minima beneath the surface that lie above the lowest site, but DFT converged no lower route, so the sites and routes are the earlier rounds'.", "left_out": "The energies have no zero-point or thermal part, and no spin–orbit coupling. The cell is neutral, and the surface has no defects but those named."}, "known_errors": ["Against 87 measured barriers on flat faces, mostly of metals, r²SCAN+rVV10's median error is 26% (0.08 eV), more often too high than too low, which misses our mark of 20%. Between cases that share an adatom or a substrate and differ by over 0.1 eV, it has the right order in 169 of 186 pairs, with a mean error of 47% of the mean difference. The measurements have errors too, and those of different laboratories sometimes differ severalfold. Only 9 of them aren't on metals (Ge(001), Si(001), TiO2(110), graphene), and there the median error is 31% (0.09 eV), or 26% in PBEsol.", "Against 26 measured adsorption energies of metal atoms, nearly all on metals, r²SCAN+rVV10's median error is 26% (0.53 eV; always guessing the measured median gives 15%), and it binds too strongly in 21. That misses our mark of 10%.", "A harder search from other starts, begun on another potential, was made for 19 random cases of this sort (4 slower ones, on the less symmetric faces above all, had not ended, and may do worse). It changed 1 of 18 barriers by over 0.03 eV (+0.12 eV), and 3 more had a value in only one of the searches. Rearranged structures are only met by chance, and it met one over 0.1 eV below the usual search's lowest in 4 of those cases. In one its lowest site was 0.1 eV (3%) lower.", "Thicker or wider slabs of this sort weren't tried with an adatom."], "meanings": "An adsorption energy is from the clean slab and the free atom, and is negative where the atom binds. A barrier for hopping is the highest saddle on the lowest route that was found from the adatom's lowest site to a copy of it, less that site's energy. A structure counts as rearranged, and not as a site, if an atom of the slab has left its place, or if the adatom lies over 2 Å below where it would touch the slab from above (by covalent radii).", "doubts": ["Some of these results are doubtful; see the notes after them."], "energies_eV": {"barrier for hopping, in the easiest direction": {"r²SCAN+rVV10": 0.387, "rev-vdW-DF2": 0.332, "PBEsol": 0.358, "HSE06": 0.497}, "barrier for hopping, in any other direction": {"r²SCAN+rVV10": 1.225, "rev-vdW-DF2": 1.372, "PBEsol": 1.369, "HSE06": 1.221}, "adsorption energy": {"r²SCAN+rVV10": -2.215, "rev-vdW-DF2": -2.33, "PBEsol": -2.296, "HSE06+D3(BJ)": -2.178}, "adsorption energy in the rearranged structure": {"r²SCAN+rVV10": -2.85}}, "agreement_between_methods": ["The barrier for hopping spans 0.165 eV among these 4 methods, or 42% of their mean size.", "The adsorption energy spans 0.152 eV among these 4 methods, or 7% of their mean size.", "They agree on the sign of each energy that more than one of them gives."], "rates_per_second": {"about": "At 25, 100, 250 and 400 °C, for crossing one copy of that saddle from the site that its barrier counts from, by transition-state theory with no tunnelling or recrossing. Every method takes r²SCAN+rVV10's prefactors, which treat the adatom alone, on a held slab, as a quantum harmonic oscillator. The prefactors haven't been checked against measurements, and an error of 0.1 eV in a barrier changes a rate 49-fold at 25 °C and 5.6-fold at 400 °C.", "hopping, in the easiest direction": {"prefactor": "9.7e12, 9.4e12, 9.2e12, 9.1e12 (assumed to be that for hopping in any other direction, so these rates may be tenfold off or more)", "r²SCAN+rVV10": "2.8e6, 5.6e7, 1.7e9, 1.2e10", "rev-vdW-DF2": "2.4e7, 3.1e8, 5.8e9, 3.0e10", "PBEsol": "8.6e6, 1.4e8, 3.3e9, 1.9e10", "HSE06": "3.8e4, 1.8e6, 1.5e8, 1.7e9", "fastest_over_slowest": "6.2e2, 1.7e2, 39, 17"}, "hopping, in any other direction": {"prefactor": "9.7e12, 9.4e12, 9.2e12, 9.1e12 (from vibrations of 2.0, 4.4 and 7.8 THz at the site, and 2.1 and 3.5 THz across the saddle)", "r²SCAN+rVV10": "1.9e-8, 2.7e-4, 1.5e1, 6.2e3", "rev-vdW-DF2": "6.2e-11, 2.8e-6, 5.6e-1, 4.9e2", "PBEsol": "7.0e-11, 3.1e-6, 6.0e-1, 5.1e2", "HSE06": "2.2e-8, 3.0e-4, 1.6e1, 6.6e3", "fastest_over_slowest": "3.6e2, 1.1e2, 28, 14"}}, "routes_in_r²SCAN+rVV10": {"barrier for hopping, in the easiest direction": "The route runs along [1-210]. On the corrected potential the route has 3 moves, of 1.3, 3.2 and 1.3 Å, and advances by (2.8, 1.5) Å. At its highest saddle it is mostly the surface's atoms that move.", "barrier for hopping, in any other direction": "The route runs across [1-210]. On the corrected potential the route has 2 moves, of 3.9 and 1.3 Å, and advances by (-2.5, 4.5) Å."}, "sites_and_saddles_in_r²SCAN+rVV10": {"lowest site": {"nearest_neighbours_A": "1 N at 1.94, 1 Ga at 2.64", "height_over_the_clean_slab's_outermost_atom_A": 1.66, "most_displaced_atom_of_the_slab": "Ga, by 0.45 Å", "adatom's_Bader_charge_e": 0.66, "adatom's_Hirshfeld_moment_muB": 4.18, "cell's_moment_muB": 4.0, "highest_filled_and_lowest_empty_level_at_the_sampled_k_points_from_the_vacuum_eV": {"r²SCAN+rVV10": [-4.27, -3.28], "HSE06+D3(BJ)": [-4.44, -2.73]}, "atoms_around_the_adatom_A": "Cr 0.00 0.00 0.00; N 0.51 -0.94 -1.63; Ga -1.04 1.92 -1.48; Ga -1.24 -1.15 -2.53; Ga 1.64 0.42 -2.53; N -2.11 0.57 -2.57; N 0.67 2.08 -2.57; Ga 1.39 -2.56 -1.91; N 3.29 0.56 -1.64; N -2.27 -2.46 -1.65"}, "saddle of the hop in the easiest direction": {"energy_over_the_lowest_site_eV": 0.387, "nearest_neighbours_A": "1 N at 1.89", "height_over_the_clean_slab's_outermost_atom_A": 1.69, "most_displaced_atom_of_the_slab": "Ga, by 0.29 Å", "adatom's_Bader_charge_e": 0.62, "adatom's_Hirshfeld_moment_muB": 4.26, "cell's_moment_muB": 4.0, "highest_filled_and_lowest_empty_level_at_the_sampled_k_points_from_the_vacuum_eV": {"r²SCAN+rVV10": [-4.01, -3.48], "HSE06+D3(BJ)": [-3.95, -3.13]}, "adatom's_rough_share_of_the_motion_along_the_path": 0.11, "atoms_around_the_adatom_A": "Cr 0.00 0.00 0.00; N 0.35 -0.64 -1.74; Ga -1.19 2.19 -1.73; Ga -1.38 -0.90 -2.58; Ga 1.51 0.66 -2.58; Ga 1.27 -2.34 -1.67; N -2.26 0.81 -2.60; N 0.55 2.34 -2.60; N -2.41 -2.19 -1.68; N 3.15 0.83 -1.68"}, "saddle of the hop in another direction": {"energy_over_the_lowest_site_eV": 1.225, "nearest_neighbours_A": "2 Ga at 2.77", "height_over_the_clean_slab's_outermost_atom_A": 2.07, "most_displaced_atom_of_the_slab": "Ga, by 0.09 Å", "adatom's_Bader_charge_e": 0.35, "adatom's_Hirshfeld_moment_muB": 5.23, "cell's_moment_muB": 6.0, "highest_filled_and_lowest_empty_level_at_the_sampled_k_points_from_the_vacuum_eV": {"r²SCAN+rVV10": [-4.6, -3.43], "HSE06+D3(BJ)": [-4.63, -3.07]}, "adatom's_rough_share_of_the_motion_along_the_path": 0.98, "atoms_around_the_adatom_A": "Cr 0.00 0.00 0.00; Ga 1.22 1.08 -2.24; Ga -1.57 -0.43 -2.24; N 0.20 -0.36 -3.00; N 0.35 2.68 -2.08; N -2.44 1.17 -2.08; Ga 1.12 -2.07 -2.89; N 2.81 -1.86 -2.07; N 0.02 -3.37 -2.07; Ga -1.34 2.47 -2.88"}, "other site 1": {"energy_over_the_lowest_site_eV": 0.038, "nearest_neighbours_A": "1 N at 1.88, 1 Ga at 2.48", "height_over_the_clean_slab's_outermost_atom_A": 1.87, "most_displaced_atom_of_the_slab": "Ga, by 0.43 Å", "adatom's_Bader_charge_e": 0.65, "adatom's_Hirshfeld_moment_muB": 4.23, "cell's_moment_muB": 4.0, "highest_filled_and_lowest_empty_level_at_the_sampled_k_points_from_the_vacuum_eV": {"r²SCAN+rVV10": [-4.44, -3.15]}, "atoms_around_the_adatom_A": "Cr 0.00 0.00 0.00; N -0.14 0.25 -1.86; Ga 0.84 -1.56 -1.74; Ga 1.00 1.52 -2.71; Ga -1.83 -0.02 -2.71; N 2.67 1.71 -1.85; N -2.89 -1.31 -1.85; N 2.51 -1.33 -2.75; N -0.25 -2.83 -2.75; Ga 3.52 0.12 -2.12; Ga -2.03 -2.89 -2.12; Ga -1.73 3.18 -2.14"}, "rearranged structure": {"energy_over_the_lowest_site_eV": -0.635, "nearest_neighbours_A": "2 N at 1.95, 1 N at 2.02, 1 Ga at 2.77", "height_over_the_clean_slab's_outermost_atom_A": 0.07, "most_displaced_atom_of_the_slab": "Ga, by 2.88 Å, with its neighbours 1 N at 2.06, 1 N at 2.66, 1 Cr at 2.77, 1 Ga at 2.87 Å", "adatom's_Bader_charge_e": 1.3, "adatom's_Hirshfeld_moment_muB": 3.35, "cell's_moment_muB": 4.0, "highest_filled_and_lowest_empty_level_at_the_sampled_k_points_from_the_vacuum_eV": {"r²SCAN+rVV10": [-4.55, -3.86]}, "atoms_around_the_adatom_A": "Cr 0.00 0.00 0.00; N -0.96 1.69 -0.02; N -1.10 -1.28 -0.98; N 1.76 0.25 -0.97; Ga -1.87 1.10 1.73; Ga -0.16 -2.98 -0.89; N 1.53 -2.74 -0.09; Ga 0.17 3.03 -0.85; Ga -2.84 -1.33 -0.32; Ga 2.67 -1.44 -0.88; Ga -2.61 1.56 -1.00; Ga -1.36 -0.69 -2.84; Ga 1.40 0.81 -2.81; Ga 2.74 1.70 -0.32; N -3.67 0.29 -0.05; N 1.86 3.27 -0.06; N 0.33 -0.51 -3.73; N 0.46 2.52 -2.78; N -2.31 1.01 -2.84"}}, "clean_surface": {"band_edges_on_a_Γ_centred_2x2_mesh_from_the_vacuum_eV": {"r²SCAN+rVV10": [-5.87, -3.9], "HSE06+D3(BJ)": [-6.27, -3.46]}, "the_same_at_the_k_points_of_the_adatom's_runs,_which_can_miss_the_edges": {"r²SCAN+rVV10": [-5.87, -3.91], "HSE06+D3(BJ)": [-6.27, -3.46]}}, "free_atom": {"moment_muB": {"r²SCAN+rVV10": 6.0, "rev-vdW-DF2": 6.0, "PBEsol": 6.0, "HSE06+D3(BJ)": 6.0}}, "notes_on_the_results": {"doubts": ["r²SCAN+rVV10 converged on a lower minimum than the one given, which the search's last paths don't include, so it may have missed a lower site.", "On the corrected potential, an endless route that avoids the lowest site has its top above that site by only 0.26 eV in r²SCAN+rVV10. So diffusion over long distances may need less than the barrier here, which includes leaving that site.", "The search met a structure in which the atom has gone beneath the surface, or displaced or reacted with its atoms, and which is 0.64 eV lower in r²SCAN+rVV10. So any barriers are those of a metastable adatom, and the barrier to that structure, which wasn't calculated, may be lower.", "In r²SCAN+rVV10, rev-vdW-DF2, PBEsol and HSE06+D3(BJ) the spin differs between a site and its saddle. The barrier assumes that it changes freely, and a crossing of the two states elsewhere on the path could lie higher."]}, "run_times": ["r²SCAN+rVV10 relaxation of a clean slab (96 atoms): 100 s on 16 vCPUs (AMD EPYC).", "search for sites and paths on the learned potential PET-OMat-S v1.0.0 (97 atoms): 140 s on 8 vCPUs (Intel Xeon).", "r²SCAN+rVV10 single points that steer the search in the DFT code, 13 runs (97 atoms): 157 to 1,060 s each on 16 vCPUs (AMD EPYC, AMD EPYC 9755, Intel Xeon).", "search for sites and paths on the learned potential PET-OMat-S v1.0.0, corrected to the DFT points so far, 12 runs (97 atoms): 191 to 947 s each on 8 vCPUs (AMD EPYC, Intel Xeon).", "r²SCAN+rVV10 points that settle a minimum, and its search for lower states, in the DFT code, 8 runs (97 atoms): 330 to 2,025 s each on 16 vCPUs (AMD EPYC, Intel Xeon).", "r²SCAN+rVV10 points that settle a saddle, and its search for lower states, in the DFT code, 6 runs (97 atoms): 359 to 2,664 s each on 16 vCPUs (AMD EPYC, Intel Xeon).", "r²SCAN+rVV10 single point of a clean slab, with the search for lower states, in the DFT code (96 atoms): 75 s on 16 vCPUs (AMD EPYC).", "r²SCAN+rVV10 states of a free atom in the DFT code (1 atoms): 31 s on 8 vCPUs (AMD EPYC).", "r²SCAN+rVV10 single point of a clean slab, for its band edges, in the DFT code (96 atoms): 11 s on one H200.", "r²SCAN+rVV10 single points for the adatom's vibrations in the DFT code, 2 runs (97 atoms): 426 to 442 s each on 16 vCPUs (AMD EPYC 9755).", "rev-vdW-DF2 relaxation of a clean slab, 2 runs (96 atoms): 28 to 140 s each on 16 vCPUs (AMD EPYC).", "rev-vdW-DF2 single point of a clean slab, with the search for lower states, in the DFT code (96 atoms): 91 s on 16 vCPUs (AMD EPYC).", "rev-vdW-DF2 states of a free atom in the DFT code (1 atoms): 26 s on 8 vCPUs (AMD EPYC).", "rev-vdW-DF2 points that settle a saddle, and its search for lower states, in the DFT code, 3 runs (97 atoms): 250 to 944 s each on 16 vCPUs (AMD EPYC, Intel Xeon).", "rev-vdW-DF2 points that settle a minimum, and its search for lower states, in the DFT code, 2 runs (97 atoms): 197 to 251 s each on 16 vCPUs (AMD EPYC).", "PBEsol relaxation of a clean slab, 2 runs (96 atoms): 22 to 100 s each on 16 vCPUs (AMD EPYC).", "PBEsol single point of a clean slab, with the search for lower states, in the DFT code (96 atoms): 62 s on 16 vCPUs (AMD EPYC).", "PBEsol states of a free atom in the DFT code (1 atoms): 13 s on 8 vCPUs (AMD EPYC).", "PBEsol points that settle a saddle, and its search for lower states, in the DFT code, 3 runs (97 atoms): 404 to 695 s each on 16 vCPUs (Intel Xeon).", "PBEsol points that settle a minimum, and its search for lower states, in the DFT code, 2 runs (97 atoms): 208 to 231 s each on 16 vCPUs (AMD EPYC, Intel Xeon).", "HSE06+D3(BJ) single point of a clean slab, with the search for lower states, in the DFT code (96 atoms): 38 s on one H200.", "HSE06+D3(BJ) states of a free atom in the DFT code (1 atoms): 27 s on 8 vCPUs (AMD EPYC).", "HSE06+D3(BJ) single point of a clean slab, for its band edges, in the DFT code (96 atoms): 11 s on one H200.", "HSE06+D3(BJ) single points, with the search for lower states, in the DFT code (97 atoms): 130 s on one H100."]}